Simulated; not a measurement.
{"series": "Loss of NEt2 from Si(NEt2)Z3 as a radical, in the gas", "what_changes": "the ligand Z, which stays", "about": "These values are gathered from the members' own records, and the series may have further members that aren't given here. A pair of members is compared in the methods that have both. The methods disagree on it if two put it in opposite orders, each by more than any stated margin, and it's otherwise too close to tell if one is within that margin. Signs are counted likewise. A percentage is null where the mean size is within the margin. Agreement between methods doesn't show that they're right.", "quantities": [{"quantity": "the reaction's enthalpy at 298 K, in kJ/mol", "methods_and_checks": ["Single points, in Gaussian bases, on PBE0-D3(BJ) structures, with shared vibrational and spin–orbit terms. CCSD(T) is in a triple-zeta basis, with MP2's correction to quadruple zeta. A member may never have been made. The check that follows covers only the members that are marked as within it. On 36 measured main-group bond enthalpies (nearly all to H, halogens or alkyls, and none of them to Ga or In), ωB97M-V is off by a mean of 10 kJ/mol (3.1%), and passes the marks that were set beforehand."], "members": [{"member": "SiH3(NEt2) (Z = H)", "ωB97M-V": 370.6, "PBE0-D3(BJ)": 347.7, "r²SCAN-D4": 331.2, "ωB97M(2)": 373.8, "CCSD(T)": 369.5}, {"member": "SiMe3(NEt2) (Z = Me)", "ωB97M-V": 399.6, "PBE0-D3(BJ)": 369.8, "r²SCAN-D4": 355.6, "ωB97M(2)": 399.8, "CCSD(T)": 396.8}, {"member": "SiF3(NEt2) (Z = F)", "ωB97M-V": 442.8, "PBE0-D3(BJ)": 416.5, "r²SCAN-D4": 402.4, "ωB97M(2)": 441.3, "CCSD(T)": 443.6}, {"member": "SiCl3(NEt2) (Z = Cl)", "ωB97M-V": 410.2, "PBE0-D3(BJ)": 383.0, "r²SCAN-D4": 365.9, "ωB97M(2)": 414.8, "CCSD(T)": 411.7}, {"member": "Si(NMe2)3(NEt2) (Z = NMe2, dimethylamido)", "ωB97M-V": 418.6, "PBE0-D3(BJ)": 385.6, "r²SCAN-D4": 367.1, "ωB97M(2)": 416.0, "CCSD(T)": 414.2}, {"member": "Si(NEt2)4 (Z = NEt2, diethylamido)", "ωB97M-V": 423.4, "PBE0-D3(BJ)": 383.6, "r²SCAN-D4": 367.7, "ωB97M(2)": 418.2}, {"member": "Si(NEt2)(OMe)3 (Z = OMe, methoxo)", "ωB97M-V": 431.6, "PBE0-D3(BJ)": 401.8, "r²SCAN-D4": 385.1, "ωB97M(2)": 429.6, "CCSD(T)": 430.2}], "agreement": {"margin": 4.0, "all methods": {"on_each_member's_sign": {"agree": 7, "disagree": 0}, "on_each_pair's_order": {"agree": 18, "disagree": 0, "too_close_to_tell": 3}}, "PBE0-D3(BJ) against ωB97M-V": {"on_each_member's_sign": {"agree": 7, "disagree": 0}, "on_each_pair's_order": {"agree": 18, "disagree": 0, "too_close_to_tell": 3}, "mean_difference": -29.8, "mean_absolute_difference_as_percent_of_the_mean_size": 7.2, "mean_absolute_difference_in_changes_between_members_as_percent_of_their_mean_size": 22.7}, "r²SCAN-D4 against ωB97M-V": {"on_each_member's_sign": {"agree": 7, "disagree": 0}, "on_each_pair's_order": {"agree": 18, "disagree": 0, "too_close_to_tell": 3}, "mean_difference": -46.0, "mean_absolute_difference_as_percent_of_the_mean_size": 11.1, "mean_absolute_difference_in_changes_between_members_as_percent_of_their_mean_size": 25.1}, "ωB97M(2) against ωB97M-V": {"on_each_member's_sign": {"agree": 7, "disagree": 0}, "on_each_pair's_order": {"agree": 18, "disagree": 0, "too_close_to_tell": 3}, "mean_difference": -0.471, "mean_absolute_difference_as_percent_of_the_mean_size": 0.7, "mean_absolute_difference_in_changes_between_members_as_percent_of_their_mean_size": 14.7}, "CCSD(T) against ωB97M-V": {"on_each_member's_sign": {"agree": 6, "disagree": 0}, "on_each_pair's_order": {"agree": 14, "disagree": 0, "too_close_to_tell": 1}, "mean_difference": -1.23, "mean_absolute_difference_as_percent_of_the_mean_size": 0.5, "mean_absolute_difference_in_changes_between_members_as_percent_of_their_mean_size": 8.7}}}, {"quantity": "the length of the bond that breaks, in Å", "methods_and_checks": ["Relaxed in PBE0-D3(BJ), in the DFT code. On 33 measured gas-phase bond lengths, PBE0-D3(BJ) is off by a mean of 0.009 Å (0.5%), and passes the marks that were set beforehand."], "members": [{"member": "SiH3(NEt2) (Z = H)", "PBE0-D3(BJ)": 1.716}, {"member": "SiMe3(NEt2) (Z = Me)", "PBE0-D3(BJ)": 1.729}, {"member": "SiF3(NEt2) (Z = F)", "PBE0-D3(BJ)": 1.671}, {"member": "SiCl3(NEt2) (Z = Cl)", "PBE0-D3(BJ)": 1.681}, {"member": "Si(NMe2)3(NEt2) (Z = NMe2, dimethylamido)", "PBE0-D3(BJ)": 1.725}, {"member": "Si(NEt2)4 (Z = NEt2, diethylamido)", "PBE0-D3(BJ)": 1.724}, {"member": "Si(NEt2)(OMe)3 (Z = OMe, methoxo)", "PBE0-D3(BJ)": 1.698}]}]}